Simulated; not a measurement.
{"formula": "NaCa4F10", "space_group": "C2/m", "property": "refractive index and optical absorption", "method": {"name": "r²SCAN by independent particles, moved to HSE06's gap, without excitons, local fields, phonons or spin–orbit coupling", "program": "dft", "known_error": "We have no test on magnets, and in our tests on 54 other crystals with direct gaps over 1.2 eV, it missed the refractive index measured below the gap by 3% on average."}, "notes": ["In a magnet one shift for all transitions is crude, and those within an ion's own shell, which colour many such crystals, are missing.", "The onsets share the error of HSE06's gap. We have no test on such magnets, and in our tests on 44 magnetic insulators of 3d metals HSE06 missed the measured gap by 0.7 eV on average.", "Coordinates of k are in the reciprocal axes of the conventional cell.", "The remaining notes are on the crystal's structure and ground state.", "Where the moments lie on non-metals, the gap in r²SCAN can be far narrower than a hybrid functional's.", "r²SCAN can choose the wrong magnetic order, or give one to a crystal that really has none."], "caution": "The crystal's structure or ground state is in some doubt; see the notes after the results.", "structure": {"cell": {"a": 6.575, "b": 3.911, "c": 15.519, "beta": 94.65}, "sites": [["Na", "2a", 0, 0, 0], ["Ca", "4i", 0.1844, 0, 0.6014], ["Ca", "4i", 0.4464, 0, 0.1961], ["F", "4i", 0.1021, 0, 0.146], ["F", "4i", 0.1595, 0, 0.4493], ["F", "4i", 0.2093, 0, 0.753], ["F", "4i", 0.3825, 0, 0.0399], ["F", "4i", 0.4717, 0, 0.3479]], "relaxed_in": "r²SCAN", "starting_structure": "a calculated one from the Alexandria database"}, "values": {"refractive_index_at_long_wavelengths": 1.56, "electronic_permittivity": 2.46, "refractive_index_at_589_nm": 1.65, "refractive_index_at_589_nm_by_polarisation": {"along b": 1.44, "at 43° from c": 1.45, "at 38° from a": 2.07}, "birefringence_at_long_wavelengths": 0.374, "birefringence_at_589_nm": 0.625, "abbe_number": 4.7, "onset_of_direct_absorption_at_1_per_μm_eV": 2.89, "onset_above_band_gap_eV": 0.09, "onset_of_direct_absorption_at_10_per_μm_eV": 2.96, "direct_absorption_at_589_nm_per_μm": 0, "efficiency_of_an_ideal_solar_cell_0.5_μm_thick_by_direct_absorption_percent": 5.7}, "ground_state": {"method": "r²SCAN", "program": "dft", "energy_above_hull_meV_per_atom": 20, "magnetic_order": "ferromagnetic", "kind_of_order_is_decided_in_this_method": false}, "notes_on_the_results": {"notes": ["Every transition is moved up by 1.43 eV, which makes the least direct gap 2.89 eV, as in HSE06. The band gap in HSE06 is 2.81 eV, and without phonons nothing is absorbed between the two.", "The transition across r²SCAN's least direct gap, at the zone-boundary point k = (1, 0, −0.5), is weak: its Kane energy 2|p|²/m is 0.29 eV, as a mean over polarisations. No transition at that point up to 3.0 eV higher has a mean Kane energy of 1 eV. But absorption is strong just above that gap, so the transition across the least direct gap doesn't describe the edge.", "Some polarisation reaches 1 per μm at 2.89 eV, but from 5.58 to 9.72 eV none does, and only at 9.86 eV do they all. The first polarisation lies at 40° from a and the last at 35° from c, 80° apart. In between, the strongest absorption falls back to 0.00 per μm, at 5.80 eV.", "Up to 10 eV, the mean ε₂, smoothed by 0.1 eV, has peaks of 4.9 at 3.1 eV and 0.49 at 5.0 eV.", "The mean indices, the absorption, its onsets and the efficiency are from n and k averaged over the three principal polarisations, whose permittivities are the eigenvalues of the complex tensor. The electronic permittivity is the mean of those eigenvalues in the static limit, and so needn't be the mean index squared.", "Sunlight (AM1.5G) offers 3.0 mA/cm² above the band gap of 2.81 eV, of which a film 500 nm thick on a mirror, with no reflection at its front, absorbs 2.5 by direct transitions. With only the radiative loss of a perfect absorber with that gap, a film's efficiency would be 5.7%.", "The remaining notes are on the crystal's structure and ground state.", "The crystal's relaxation began in space group R-3m with 15 atoms in the primitive cell, and didn't keep that symmetry.", "The magnetic order is undecided, since the lowest states are too close to rank with confidence.", "The gap depends on the order: in r²SCAN and on the same k-points, another state, with opposed spins and no net moment, has a gap that is 0.09 eV wider."]}, "run_times": {"this_property": ["HSE06 single point with band energies (15 atoms, 36 k-points, bands at 4 k-points, spin-polarised): 60 s on 16 vCPUs (Intel Xeon).", "r²SCAN single point with independent-particle optics (15 atoms, 200 k-points, 124 bands, k·p interpolation between the k-points, spin-polarised): 51 s on 16 vCPUs (Intel Xeon).", "r²SCAN single point with independent-particle optics (15 atoms, 200 k-points, 1 k-point for the optics, 40 empty bands, spin-polarised): 37 s on 16 vCPUs (Intel Xeon).", "Together these used 39 vCPU-minutes."]}}